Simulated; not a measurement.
{"formula": "RbMgF3", "space_group": "P6_3/mmc", "property": "point defect", "of": {"defect": "interstitial H"}, "method": {"name": "DD-RSH-CAM supercell at one k-point, with the atoms held where r²SCAN left them after a search in PBEsol, and corrected for its size", "program": "VASP 6.6.1, with our DFT code for the band gap and the permittivities, and pydefect 0.10.1 for the correction", "known_error": "Hydrogen's levels were 0.13 eV from measured ones on average in eight semiconductors, though in wide gaps it came out deep where a shallow state is also seen."}, "notes": ["Charges from +1 to −1 were calculated, in a supercell of 90 atoms whose images lie 10.1 Å apart. There, at one mean-value k-point, away from Γ, VASP relaxed twelve defect structures with PBEsol, and then, with r²SCAN, the best at each charge that the defect held. A relaxation stops, often at its first step in the second functional, once it is predicted to gain under 4 meV more in the first or 8 meV in the second, and that gain is counted. One that runs out of steps may have up to 50 meV left. The size correction (after Kumagai and Oba) uses a static permittivity of 5.6 to 6.0 by axis.", "Only its likeliest places were calculated, so a lower one may have been missed. Only the nearest neighbours are listed, so longer bonds may be left out.", "In our tests on seven alkali halides, DD-RSH-CAM's gap was within 0.45 eV of the measured one in five, and 0.8 and 1.3 eV too wide in the two fluorides. So this gap may be too wide, and levels may lie nearer one edge or both than is given.", "The remaining notes are on the crystal's structure and ground state.", "The gap of a halide in r²SCAN is typically 25 to 35% too narrow, by our tests."], "caution": "Some of these results are doubtful; see the notes after them.", "structure": {"cell": {"a": 5.827, "c": 14.191}, "sites": [["Rb", "2b", 0, 0, 0.25], ["Rb", "4f", "1/3", "2/3", 0.0977], ["Mg", "2a", 0, 0, 0], ["Mg", "4f", "1/3", "2/3", 0.6528], ["F", "6h", 0.5202, 0.0404, 0.25], ["F", "12k", 0.1659, 0.3318, 0.5797]], "relaxed_in": "r²SCAN", "starting_structure": "a calculated one from the Materials Project"}, "values": {"host_band_gap_eV": 13.6, "stable_charges": [1, -1], "transition_levels": [{"charges": "+1/-1", "above_valence_band_eV": 9.87, "below_conduction_band_eV": 3.73}]}, "ground_state": {"method": "r²SCAN", "program": "our DFT code", "energy_above_hull_meV_per_atom": 0, "magnetic_order": "none"}, "notes_on_the_results": {"notes": ["VASP then ran DD-RSH-CAM on three of the defect's structures and on the perfect cell, with the atoms held. Those are the states that were stable in r²SCAN or might become so, and the hybrid hasn't tested any other charge. The valence-band top is the perfect cell's highest level, moved by r²SCAN's step from its k-point to the true top, and the gap of 13.6 eV is DD-RSH-CAM's by our DFT code. DD-RSH-CAM's share of exact exchange falls from 100% at short range to 48% at long range, which is the inverse of the crystal's electronic permittivity, and is half way between at 0.3 Å.", "As the Fermi level rises through the gap, the defect's charge goes from +1 to −1. (+1/−1) lies 9.87 eV above the valence-band top and 3.73 eV below the conduction-band bottom. It takes more than one electron at once (negative U), and there the charge 0 lies 0.53 eV higher.", "Counting from the valence-band top, the study from r²SCAN's energies, in HSE06's gap of 9.3 eV, has (+1/−1) at 6.71 eV. That puts (+1/−1) 2.59 eV below HSE06's conduction-band bottom.", "At a charge of +1, it has 2 F at 1.09 to 1.23 Å. At a charge of −1, it has 2 Mg at 1.94 to 2.01 Å, 1 F at 2.09 Å and 2 Rb at 2.47 to 2.49 Å, and one F atom has moved 1.1 Å away from it.", "At a charge of +1, DD-RSH-CAM leaves a force of 1.3 eV/Å, net of any in the perfect cell, on an atom, so that state might gain up to some tenths of an eV by relaxing.", "Another form of this crystal is 4 meV per atom lower, so this one may be unstable to a distortion that this supercell can't hold."]}, "run_times": {"this_property": ["Our DFT code, r²SCAN DFPT permittivity and Born charges with their ground state (30 atoms, 32 k-points, further k-points of its own for the field's response): 23 s on 16 vCPUs (Intel Xeon).", "Our DFT code, RPA@r²SCAN dielectric matrix at one q-point with its ground state (30 atoms, 4 k-points, 1,741 empty bands, 150 eV screening cutoff): 2.5 min on 16 vCPUs (Intel Xeon).", "Our DFT code, DD-RSH-CAM single point (30 atoms, 32 k-points): 2.2 min on 16 vCPUs (Intel Xeon).", "Our DFT code, r²SCAN single point (30 atoms, 32 k-points): 17 s on 4 vCPUs (AMD EPYC).", "Our DFT code, HSE06 single point (30 atoms, 32 k-points): 97 s on 16 vCPUs (AMD EPYC).", "Our DFT code, r²SCAN single point with band energies (30 atoms, 50 k-points, bands at 4 k-points): 20 s on 4 vCPUs (AMD EPYC).", "Our DFT code, r²SCAN DFPT Γ-point phonons, permittivity and Born charges with their ground state (30 atoms, 32 k-points, further k-points of its own for the field's response): 47 s on 16 vCPUs (AMD EPYC).", "pydefect, finite-size charge corrections, 14 runs: 2 to 3 s each on 4 vCPUs, summing to 33 s.", "Its runs, timed or not, include those on the perfect crystal, and the semilocal search for the defect's structures."]}}